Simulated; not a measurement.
{"formula": "NaBa3Ir2O9", "space_group": "P6_3/mmc", "property": "altermagnetism and spin splitting", "method": {"name": "r²SCAN", "program": "dft", "known_error": "Its classing of a given order agreed with a second analysis for all 137 antiferromagnets in our tests, so it is as sure as the calculated order and structure."}, "notes": ["These values belong to the calculated collinear order, which may well not be the real one, and another order would have others.", "The values leave out spin–orbit coupling.", "The remaining notes are on the crystal's structure and ground state.", "The ground state's two gaps alone don't show whether spin–orbit coupling has inverted the bands.", "With spin–orbit coupling a gap in r²SCAN is usually too narrow, unless the bands are inverted, so it needn't be nearer the real one than the gap without.", "The magnetic orders were compared without spin–orbit coupling, which is strong on Ir, and can change which is lowest.", "r²SCAN can choose the wrong magnetic order, or give one to a crystal that really has none."], "caution": "Some of these results are doubtful; see the notes after them.", "values": {"is_altermagnet": false, "largest_spin_moment_within_a_sphere_μB": 0.94, "best_other_order_less_best_altermagnet_meV_per_magnetic_atom": null}, "structure": {"cell": {"a": 5.9, "c": 14.39}, "sites": [["Na", "2a", 0, 0, 0], ["Ba", "2b", 0, 0, 0.25], ["Ba", "4f", "1/3", "2/3", 0.0888], ["Ir", "4f", "1/3", "2/3", 0.6594], ["O", "6h", 0.5111, 0.0222, 0.25], ["O", "12k", 0.1784, 0.3568, 0.5894]], "relaxed_in": "r²SCAN", "starting_structure": "a calculated one from the Materials Project"}, "ground_state": {"method": "r²SCAN", "program": "dft", "energy_above_hull_meV_per_atom": 0, "magnetic_order": "antiferromagnetic"}, "notes_on_the_results": {"notes": ["In the calculated order, spins are parallel out to 2.61 Å, and opposed in all of the Ir–Ir pairs at 5.71 Å and in none at 5.90 Å. The real crystal's pattern can be another.", "It isn't an altermagnet, since an inversion takes one spin's atoms to the other's, which makes the two spins' bands the same at every k-point. Of the orders that were searched, the best altermagnet lies within 1 meV per Ir of it, which is too close to rank. That compares the best order of each sort on the structure and k-points of the search's rougher runs, and so leaves out what each gains by relaxing.", "The remaining notes are on the crystal's structure and ground state.", "The crystal's relaxation began in space group C2/c with 30 atoms in the primitive cell, and ended within 0.03 Å of the higher symmetry of space group P6_3/mmc.", "Against the structure on which the magnetic orders were first compared, the lowest one's relaxation shifts atoms by up to 0.06 Å.", "Without a U, the gap in r²SCAN of a compound with moments on an open d shell can be several times too narrow."]}}